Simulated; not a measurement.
{"formula": "Y3Co2Ga", "space_group": "P4/mmm", "property": "magnetic ground state among collinear orders", "method": {"name": "r²SCAN", "program": "dft", "known_error": "On metals of V to Ni other than oxides and halides in our tests, it told rightly whether a magnet has a net moment or is an antiferromagnet in 82 of 96, made strong magnets' net moments 14% too large on average, and gave moments to 13 of 22 that have no magnetic order. Its competing phases and elements may have used any of our builds. Put on one zero, their energies agreed within 0.13 meV per atom in nine of ten, but about one magnetic run in fifty ended in another state."}, "notes": ["The moments are spins alone, and a site's is that within a sphere whose radius is about 0.4 of its atom's shortest bond.", "A label such as Y1 counts that element's sites, in the structure's order.", "r²SCAN puts the magnetic metals Cr, Fe and Co too low in energy beside many of their compounds, so one that has been made can seem unstable, most of all where that element is among its competing phases.", "Plain r²SCAN's moments in the antiferromagnetic metals that we tested were about right where the measured ones are large, but 1 to 2 μB too high where those are about 2 μB or less. Plain r²SCAN also gives moments, small or large, to many metals that have no magnetic order."], "caution": "Some of these results are doubtful; see the notes after them.", "structure": {"cell": {"a": 3.457, "c": 10.428}, "sites": [["Y", "1a", 0, 0, 0], ["Y", "2g", 0, 0, 0.3196], ["Co", "2h", 0.5, 0.5, 0.1662], ["Ga", "1d", 0.5, 0.5, 0.5]], "relaxed_in": "r²SCAN", "starting_structure": "a guess, made by putting other elements into a known structure and scaling its cell"}, "values": {"magnetic_order": "antiferromagnetic", "kind_of_order_is_decided_in_this_method": true, "net_moment_μB_per_formula_unit": 0.0, "site_moments_μB": {"Y1": [0.3, -0.3], "Y2": [0.17, -0.17], "Co": [1.48, -1.48]}, "list_of_orders": [{"order": "the ground state's order (spins opposed in none of the Co–Co pairs at 3.45 Å, none at 3.48 Å and all at 7.02 Å)", "energy_meV_per_magnetic_atom": -7.5}, {"order": "parallel spins", "energy_meV_per_magnetic_atom": 0}, {"order": "spins opposed in none of the Co–Co pairs at 3.45 Å, all at 3.48 Å and all at 7.02 Å", "energy_meV_per_magnetic_atom": 34}, {"order": "spins opposed in none of the Co–Co pairs at 3.45 Å, all at 3.48 Å and none at 7.02 Å", "energy_meV_per_magnetic_atom": 37}, {"order": "spins opposed in all of the Co–Co pairs at 3.45 Å, none at 3.48 Å and all at 7.02 Å", "energy_meV_per_magnetic_atom": 165}]}, "ground_state": {"method": "r²SCAN", "program": "dft", "energy_above_hull_meV_per_atom": 37}, "notes_on_the_results": {"notes": ["By their coarse meshes of k-points, the list's energies can be several meV off.", "The crystal's relaxation moved far from the starting structure.", "Spins are parallel out to 6.91 Å, and opposed in all of the Co–Co pairs at 6.96 Å and in none at 7.73 Å. The spins form (001) layers 3.5 to 7.0 Å apart, two up and two down.", "This is the lowest state found from 19 collinear starts. The list's distances and energies, per Co, are from rougher runs with fewer k-points, on the structure relaxed from parallel spins. With the two compared states relaxed and with the full k-points, this state lies 10.7 meV per Co below parallel spins. The list leaves out further states, from +61 up."]}}